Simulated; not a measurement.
{"formula": "Ba2GaSn2", "space_group": "C2/m", "property": "Mössbauer parameters", "of": {"nucleus": "119Sn"}, "method": {"name": "r²SCAN", "program": "dft", "known_error": "In our tests its isomer shifts missed 27 measured ones by 0.12 mm/s on average, and its splittings were typically a quarter off, and too large for tin(II)."}, "notes": ["The parameters are for atoms at rest. Velocities are for the γ ray of 23.87 keV. The splitting has the sign of eQVzz, for the excited level's tabulated quadrupole moment Q of −132 mb (Stone, IAEA, INDC(NDS)-0833, 2021). A site's number counts its element's sites in the structure's order.", "The isomer shift is against CaSnO₃ or SnO₂, from the density at the nucleus by a straight line that is fitted to the measured shifts of 27 sites. How well it ranks similar crystals hasn't been tested.", "Spin–orbit coupling is left out, which can move the gradients at and beside Sn. In our tests it moved some heavy elements' by next to nothing, and Bi's in Bi₂Se₃ by over half."], "values": {"sites": {"Sn1": {"isomer_shift_mm_per_s": 2.18, "quadrupole_splitting_mm_per_s": -0.89, "Vzz_1e21_V_per_m2": 10.3, "asymmetry": 0.47, "Vzz_axis": "along b"}, "Sn2": {"isomer_shift_mm_per_s": 2.04, "quadrupole_splitting_mm_per_s": 1.83, "Vzz_1e21_V_per_m2": -21.2, "asymmetry": 0.48, "Vzz_axis": "along b"}}, "mean_isomer_shift_mm_per_s": 2.11}, "structure": {"cell": {"a": 12.956, "b": 4.971, "c": 11.916, "beta": 117.79}, "sites": [["Ba", "4i", 0.0001, 0, 0.1603], ["Ba", "4i", 0.1824, 0, 0.6106], ["Ga", "4i", 0.3045, 0, 0.156], ["Sn", "4i", 0.3221, 0, 0.9298], ["Sn", "4i", 0.4784, 0, 0.6153]], "relaxed_in": "r²SCAN", "starting_structure": "a calculated one from the Alexandria database"}, "ground_state": {"method": "r²SCAN", "program": "dft", "energy_above_hull_meV_per_atom": 57, "magnetic_order": "none"}, "notes_on_the_results": {"notes": ["By Löwdin's projections, Sn1's valence shell holds 1.36 s and 2.69 p electrons, of which the p orbital along the axis of Vzz holds 0.82 electrons, and the two across it 0.94 each on average; Sn2's valence shell holds 1.36 s and 2.90 p electrons, of which the p orbital along the axis of Vzz holds 1.14 electrons, and the two across it 0.88 each on average. These counts move charge from anions to cations, so they compare only between sites with like neighbours, and to about 0.03 electron. In our tests such counts followed large changes of a gradient, but not always those of about 10%. In a few test crystals an s electron was worth about +3.6 mm/s of shift, and a p electron −0.4."]}, "run_times": {"this_property": ["r²SCAN single point with electric field gradients, 2 runs (10 atoms): 25 s (675 k-points) and 37 s (1,280 k-points) on 16 vCPUs (AMD EPYC).", "r²SCAN single point (10 atoms, 288 k-points): 26 s on 16 vCPUs (AMD EPYC).", "Together these used 23 vCPU-minutes."]}}